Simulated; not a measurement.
{"material": "Fm-3m Rh(111) on I4₁/amd WB(001)", "family": "joints between two conductors", "design": {"substrate": "WB", "film": "Rh", "fit": 1}, "method": "One abrupt interface between two stoichiometric slabs in vacuum, at 0 K, with the film strained to the substrate. Each crystal was relaxed beforehand in r²SCAN+rVV10 in VASP. The learned potential PET-MAD ranked its faces and endings, and with D3 chose the arrangement, and but for a ferromagnet set the film's thinning and inner displacements and each slab's far face, which DFT holds as they are. r²SCAN+rVV10 in our DFT code (PAW, 480 eV, dipole correction) relaxed up to 6 Å on each side of the interface, and the same atoms of each slab alone, for up to three pairs of endings. The values are those of the pair with the highest work of separation less what its two cuts cost in the potential.", "check_against_measurements": {"summary": "The works were compared with published values for 30 pairs. The 6 pairs of solid elements, whose values rest on estimated surface energies, were 0.27 J/m² off (root mean square), but the 24 of a metal on a carbide, nitride or boride, mostly measured as liquid drops and then raised by 28% (the median by which the solid metals' calculated surface energies exceed their liquids' measured surface tensions), were 1.3 J/m² too high on average, and their differences hardly beat predicting none (1.15 against 1.26 J/m²). The work functions of 41 faces, nearly all of elements, were 0.31 eV off, and 0.11 eV too low on average. Works between other compounds, and the distance, are unchecked. About a fifth of the library was added after this comparison: most of its magnets, ordered alloys and semimetals, every crystal of over 24 atoms, and those with Pr, Nd or a noble gas.", "properties": {"work of separation": {"bar": "missed, with an error in a change of 1.18 J/m², against a bar of 0.45 and 1.44 for predicting no change", "least_change_taken_as_resolved": "1.45 J/m²"}, "contact potential": {"bar": "missed, with an error in a change of 0.41 eV, against a bar of 0.30 and 0.82 for predicting no change", "least_change_taken_as_resolved": "0.45 eV"}}}, "warnings": ["Nothing tests whether the two crystals would react, or whether this interface could be grown. Other faces, endings or oxygen contents can give very different values."], "substrate": {"formula": "WB", "space_group": "I4_1/amd", "lattice_lengths_A": [3.123, 3.123, 16.836], "face": "(001)", "cells_in_the_ending": 1, "outer_planes_before_relaxing": "B, W at 0.7 Å, W at 2.5 Å", "bare_work_function_eV": 4.66}, "film": {"formula": "Rh", "space_group": "Fm-3m", "lattice_lengths_A": [3.795, 3.795, 3.795], "face": "(111)", "cells_in_the_ending": 1, "outer_planes_before_relaxing": "Rh, Rh at 2.2 Å", "bare_work_function_eV": 5.3}, "fit": "5 cells of Rh(111) on 3 of WB(001), with [1-21] along [1-10], in 29.3 Å² and 66 atoms; the film is strained by −1.2% and −5.0% in the plane and +1.9% along its normal", "values": {"work_of_separation_J_per_m2": 5.47, "shortest_distance_across_A": 2.14, "contact_potential_eV": 0.64}, "standard_errors": {}, "definitions": {"work_of_separation_J_per_m2": "The energy to part the interface into two relaxed slabs, with the film still strained.", "shortest_distance_across_A": "The shortest distance between an atom of the substrate and one of the film.", "contact_potential_eV": "The film's work function less the substrate's, on the bare faces that join."}, "search": ["the learned potential PET-MAD, with D3's dispersion, relaxed 32 placings, and has a work of separation of 5.64 J/m² for this one", "WB ends, before relaxing and in one cell of its face, in B, W at 0.7 Å, W at 2.5 Å"], "other_endings": [], "bonding": "shortest distance across 2.14 Å (Rh–B, the film's atom first); contacts within 1.17 times their covalent radii and 0.7 Å of both atoms' shortest: Rh–B 27.3 per nm² at 2.14–2.50 Å, Rh–W 20.5 per nm² at 2.67–2.74 Å", "structure": {"cell_A": [[3.123, 3.123, 0.0], [-6.247, 3.123, 0.0], [0.0, 0.0, 38.4]], "symbols": "B W W B B W W B B W W B B W W B B W W B B W W B B W W B B W W B B W W B Rh Rh Rh Rh Rh Rh Rh Rh Rh Rh Rh Rh Rh Rh Rh Rh Rh Rh Rh Rh Rh Rh Rh Rh Rh Rh Rh Rh Rh Rh", "substrate_atoms": 36, "positions_from_the_learned_potential_A": [[-4.69, 3.12, 7.13], [-3.12, 4.68, 7.61], [-4.69, 3.12, 9.43], [-0.0, 4.68, 10.07], [-1.56, 4.68, 11.15], [-3.13, 3.12, 11.85], [-1.56, 4.68, 13.62], [-3.12, 3.12, 14.31], [0.0, 4.68, 15.37], [-1.55, 3.12, 16.08], [-0.02, 4.69, 17.84], [-1.58, 3.12, 18.48], [1.56, 3.12, 7.13], [-0.0, 1.56, 7.61], [1.56, 3.12, 9.43], [-3.13, 4.68, 10.07], [-4.69, 4.68, 11.15], [3.12, 3.12, 11.85], [1.56, 1.56, 13.62], [3.12, 3.12, 14.31], [-3.12, 4.69, 15.34], [-4.68, 3.12, 16.05], [-3.12, 4.68, 17.76], [-4.69, 3.12, 18.39], [-1.56, 3.12, 7.13], [-0.0, 4.68, 7.61], [-1.56, 3.12, 9.43], [-0.0, 1.56, 10.07], [-1.56, 1.56, 11.15], [-0.0, 3.12, 11.85], [-1.56, 1.56, 13.63], [-0.0, 3.12, 14.32], [-0.0, 1.56, 15.36], [1.55, 3.12, 16.08], [0.02, 1.56, 17.83], [1.59, 3.12, 18.48], [-3.76, 5.0, 31.27], [-2.32, 4.57, 29.08], [-3.37, 3.52, 26.88], [-3.79, 4.96, 24.65], [-2.36, 4.54, 22.43], [-3.43, 3.41, 20.08], [0.61, 3.75, 31.27], [2.06, 3.32, 29.08], [1.01, 2.27, 26.88], [0.58, 3.72, 24.66], [2.03, 3.29, 22.44], [0.93, 2.19, 20.28], [-0.02, 1.25, 31.27], [-4.82, 3.94, 29.08], [-2.74, 6.02, 26.88], [-0.04, 1.22, 24.65], [-4.84, 3.9, 22.43], [-2.83, 5.96, 20.08], [-4.39, 2.5, 31.27], [-2.94, 2.07, 29.08], [-0.87, 4.15, 26.88], [-4.42, 2.47, 24.65], [-2.97, 2.04, 22.45], [-0.95, 4.06, 20.28], [-1.89, 3.12, 31.27], [-0.44, 2.69, 29.08], [-1.49, 1.65, 26.88], [-1.92, 3.09, 24.66], [-0.48, 2.66, 22.46], [-1.57, 1.56, 20.04]], "relaxed_positions_A": [[-4.69, 3.12, 7.13], [-3.12, 4.68, 7.61], [-4.69, 3.12, 9.43], [-0.0, 4.68, 10.07], [-1.56, 4.68, 11.15], [-3.13, 3.12, 11.85], [-1.56, 4.69, 13.62], [-3.12, 3.12, 14.32], [-0.0, 4.68, 15.38], [-1.55, 3.12, 16.07], [-0.03, 4.68, 17.84], [-1.58, 3.12, 18.46], [1.56, 3.12, 7.13], [-0.0, 1.56, 7.61], [1.56, 3.12, 9.43], [-3.13, 4.68, 10.07], [-4.69, 4.68, 11.15], [3.12, 3.12, 11.85], [1.56, 1.56, 13.62], [3.12, 3.13, 14.32], [-3.12, 4.68, 15.36], [-4.68, 3.12, 16.05], [-3.12, 4.68, 17.78], [-4.68, 3.12, 18.39], [-1.56, 3.12, 7.13], [-0.0, 4.68, 7.61], [-1.56, 3.12, 9.43], [-0.0, 1.56, 10.07], [-1.56, 1.56, 11.15], [-0.0, 3.12, 11.85], [-1.56, 1.56, 13.63], [0.0, 3.12, 14.33], [0.0, 1.56, 15.38], [1.56, 3.13, 16.08], [0.03, 1.57, 17.85], [1.59, 3.13, 18.48], [-3.79, 4.99, 31.3], [-2.34, 4.56, 29.11], [-3.39, 3.51, 26.91], [-3.81, 4.96, 24.68], [-2.38, 4.54, 22.45], [-3.44, 3.41, 20.11], [0.59, 3.74, 31.3], [2.03, 3.31, 29.11], [0.98, 2.26, 26.91], [0.56, 3.71, 24.69], [2.01, 3.29, 22.47], [0.93, 2.2, 20.29], [-0.04, 1.24, 31.3], [-4.84, 3.94, 29.11], [-2.76, 6.01, 26.91], [-0.06, 1.21, 24.68], [-4.86, 3.9, 22.46], [-2.83, 5.97, 20.1], [-4.41, 2.49, 31.3], [-2.96, 2.06, 29.11], [-0.89, 4.14, 26.91], [-4.44, 2.46, 24.67], [-2.99, 2.02, 22.46], [-0.96, 4.07, 20.29], [-1.91, 3.12, 31.3], [-0.46, 2.69, 29.11], [-1.51, 1.64, 26.91], [-1.94, 3.08, 24.67], [-0.49, 2.65, 22.47], [-1.57, 1.57, 20.08]], "largest_force_eV_per_A": 0.031}, "run_times": ["structure search with the learned potential PET-MAD and D3 (66 atoms): 83 s on 16 vCPUs (Intel Xeon).", "r²SCAN+rVV10 relaxation of a slab in our DFT code, 3 runs (30 to 66 atoms): 16 to 121 s each on 16 vCPUs (AMD EPYC).", "r²SCAN+rVV10 single point of a slab in our DFT code, 3 runs (30 to 66 atoms): 27 to 107 s each on 16 vCPUs (AMD EPYC)."]}